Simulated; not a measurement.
{"formula": "Ba4BiAsBr2", "space_group": "P2/m", "property": "refractive index and optical absorption", "method": {"name": "r²SCAN+rVV10 by independent particles, moved to HSE06's gap, without excitons, local fields, phonons or spin–orbit coupling", "program": "dft", "known_error": "In our tests on 54 crystals with direct gaps over 1.2 eV, it missed the refractive index measured below the gap by 3% on average, while Abbe numbers were about a quarter too high, and absorption near the edge was often only half the measured."}, "notes": ["If p, d or f levels of Bi form a band edge, spin–orbit coupling mixes them, which can brighten a weak or forbidden transition, though not one that parity forbids, and can shrink the spread between polarisations.", "The onsets share the error of HSE06's gap. In our tests on 56 compounds of Tl, Pb or Bi, HSE06 without spin–orbit coupling missed the measured gap by 0.5 eV on average, and was usually too wide.", "The remaining notes are on the crystal's structure and ground state.", "The ground state's two gaps alone don't show whether spin–orbit coupling has inverted the bands.", "Without spin–orbit coupling, the gap in r²SCAN+rVV10 of a compound of Pb, Bi or Po can be far wider than the real one, as it is in PbTe and Bi₂Te₃.", "With spin–orbit coupling a gap in r²SCAN+rVV10 is usually too narrow, unless the bands are inverted, so it needn't be nearer the real one than the gap without."], "caution": "Some of these results are doubtful; see the notes after them.", "structure": {"cell": {"a": 8.231, "b": 4.901, "c": 8.514, "beta": 110.2}, "sites": [["Ba", "2m", 0.2268, 0, 0.7321], ["Ba", "2n", 0.2318, 0.5, 0.2563], ["Bi", "1a", 0, 0, 0], ["As", "1f", 0, 0.5, 0.5], ["Br", "1e", 0.5, 0.5, 0], ["Br", "1g", 0.5, 0, 0.5]], "relaxed_in": "r²SCAN+rVV10", "starting_structure": "a calculated one from the Alexandria database"}, "values": {"refractive_index_at_long_wavelengths": 2.51, "electronic_permittivity": 6.32, "refractive_index_at_589_nm": 2.85, "refractive_index_at_589_nm_by_polarisation": {"along b": 2.69, "at 7° from a": 2.88, "nearly perpendicular to the ab plane": 2.98}, "birefringence_at_long_wavelengths": 0.05, "birefringence_at_589_nm": 0.291, "abbe_number": null, "onset_of_direct_absorption_at_1_per_μm_eV": 1.39, "onset_above_band_gap_eV": 0.14, "onset_of_direct_absorption_at_10_per_μm_eV": 2.03, "direct_absorption_at_589_nm_per_μm": 11, "efficiency_of_an_ideal_solar_cell_0.5_μm_thick_by_direct_absorption_percent": 29.3}, "ground_state": {"method": "r²SCAN+rVV10", "program": "dft", "energy_above_hull_meV_per_atom": 38, "magnetic_order": "none"}, "notes_on_the_results": {"notes": ["Every transition is moved up by 0.33 eV, which makes the least direct gap 1.26 eV, as in HSE06. That is also its band gap.", "The transition across r²SCAN+rVV10's least direct gap, at Γ, is weak: its Kane energy 2|p|²/m is 0.38 eV, as a mean over polarisations. The first transition at that point whose mean Kane energy is 1 eV or more lies 0.80 eV higher.", "Some polarisation reaches 1 per μm at 1.27 eV, and at 1.65 eV all of them do, a spread of 0.38 eV. The first polarisation lies along b and the last perpendicular to the bc plane, 90° apart.", "Up to 8 eV, the mean ε₂, smoothed by 0.1 eV, has peaks of 5.7 at 4.3 eV and 6.1 at 5.7 eV.", "Light of 589 nm lies above the direct gap, so the index there is the real part of a complex one, which we haven't tested and which can change fast with the wavelength. The mean index doesn't rise from 656 nm to 486, where it is 2.89 and 2.66, so it has no Abbe number.", "Sunlight (AM1.5G) offers 37.3 mA/cm² above the band gap of 1.26 eV, of which a film 500 nm thick on a mirror, with no reflection at its front, absorbs 33.2. With only the radiative loss of a perfect absorber with that gap, a film's efficiency would be 29.3%.", "Spin–orbit coupling, which is left out, narrows the least direct gap by 0.33 eV, and may move the onsets by as much. A solar cell's efficiency could be far from this one."]}, "run_times": {"this_property": ["HSE06 single point with band energies (8 atoms, 54 k-points, bands at 8 k-points): 37 s on 16 vCPUs (Intel Xeon).", "r²SCAN+rVV10 single point with independent-particle optics (8 atoms, 96 k-points, 117 bands, k·p interpolation between the k-points): 95 s on 4 vCPUs (Intel Xeon).", "r²SCAN+rVV10 single point with independent-particle optics (8 atoms, 96 k-points, 1 k-point for the optics, 35 empty bands): 44 s on 4 vCPUs (Intel Xeon).", "Together these used 19 vCPU-minutes."]}}